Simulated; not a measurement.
{"formula": "HfPd2Bi", "space_group": "P4/mmm", "property": "Bader charges", "method": {"name": "r²SCAN, with Bader's analysis of the density", "program": "our DFT code", "known_error": "In our tests on over 100 crystals, our DFT code's and VASP's mean charges of an element differed by 0.01 e in the median, and by about 0.3 e at most, in perchlorates, where our DFT code's match a calculation with all the electrons."}, "notes": ["A Bader charge is not an oxidation state: in a salt it's usually smaller, and in an alloy it also counts how the atoms share the space.", "Our own script averages the atoms' charges, and gives any maximum of the density on a bond between two like atoms of a non-metal or metalloid to those atoms.", "Electrons between the atoms, as in an electride, count as an atom's unless the density has a maximum there.", "The values leave out spin–orbit coupling."], "structure": {"cell": {"a": 3.517, "c": 6.342}, "sites": [["Hf", "1a", 0, 0, 0], ["Pd", "2h", 0.5, 0.5, 0.2139], ["Bi", "1b", 0, 0, 0.5]], "relaxed_in": "r²SCAN", "starting_structure": "a calculated one from the Alexandria database"}, "values": {"mean_charges_e": {"Hf": 1.79, "Pd": -0.89, "Bi": 0.0}, "mean_basin_volumes_Å3": {"Hf": 13.5, "Pd": 20.2, "Bi": 24.6}}, "ground_state": {"method": "r²SCAN", "program": "our DFT code", "energy_above_hull_meV_per_atom": 76, "magnetic_order": "none"}, "run_times": {"this_property": ["Our DFT code, r²SCAN single point with Bader charges (4 atoms, 2,700 k-points): 20 s on 4 vCPUs (AMD EPYC)."]}}